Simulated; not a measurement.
{"material": "amorphous Ge₁₇S₅₀Te₃₃", "nominal_atomic_percent": {"Ge": 17.0, "S": 50.0, "Te": 33.0}, "how_its_cells_were_made": "A learned potential (a NEP) cooled 6 melts of about 100 atoms (starting temperature 1200 K) at 0.7 K/ps, under 0.3 GPa, and another, PET-MAD, annealed them. VASP, in r²SCAN+rVV10 without spin, then relaxed each glass's atoms and volume at 0 K. The melts were cooled under a load, which was chosen to bring six trial glasses near their measured densities. So fast a quench leaves more disorder than a real glass has, and the composition may really crystallise or unmix.", "cell": "Number 4 of 6. One cell's values scatter about the glass's.", "atoms_in_the_cell": {"Ge": 17, "S": 50, "Te": 33}, "structure": {"method": "A learned potential's quench, last relaxed in r²SCAN+rVV10 by our DFT code.", "cubic_cell_side_angstrom": 14.487, "positions_angstrom": {"Ge": [[9.98, 7.34, 8.51], [13.91, 11.35, 4.87], [4.25, 10.8, 5.63], [1.68, 8.57, 4.87], [5.18, 11.79, 8.2], [0.59, 5.4, 9.41], [4.04, 11.29, 14.0], [10.01, 14.01, 4.01], [9.74, 4.48, 9.98], [0.11, 1.51, 11.57], [3.29, 10.47, 10.75], [12.22, 14.38, 5.93], [7.94, 13.33, 9.59], [2.3, 11.24, 2.76], [9.02, 1.42, 11.73], [6.76, 6.41, 9.33], [3.5, 4.91, 9.11]], "S": [[0.05, 3.64, 12.28], [2.35, 5.89, 10.76], [12.28, 7.94, 13.3], [0.25, 9.72, 6.14], [8.89, 11.37, 2.38], [5.9, 13.81, 8.84], [13.49, 4.48, 10.73], [13.97, 7.02, 8.36], [10.23, 6.57, 10.58], [6.84, 1.83, 11.96], [6.31, 10.94, 6.45], [5.29, 10.21, 9.78], [9.17, 11.96, 4.33], [10.47, 5.65, 7.06], [10.01, 0.31, 6.14], [9.01, 11.94, 8.22], [9.07, 0.39, 2.23], [2.67, 12.6, 10.92], [13.38, 1.49, 6.96], [7.64, 4.31, 9.3], [3.21, 12.05, 7.19], [12.87, 12.34, 6.61], [1.54, 1.19, 9.89], [9.21, 0.69, 9.63], [5.93, 10.81, 0.44], [1.64, 9.11, 2.71], [1.18, 1.71, 4.19], [6.5, 7.34, 11.28], [3.33, 9.51, 12.77], [1.01, 12.64, 3.94], [1.83, 9.33, 9.52], [1.28, 6.39, 5.08], [11.1, 9.25, 8.38], [7.87, 7.81, 7.97], [12.67, 0.78, 10.77], [0.87, 0.47, 13.42], [1.76, 4.29, 7.86], [2.26, 12.05, 0.71], [10.3, 3.28, 11.76], [4.91, 6.25, 8.05], [4.67, 3.06, 9.47], [11.16, 4.12, 8.26], [3.71, 8.65, 5.75], [7.82, 12.27, 11.54], [12.24, 14.35, 3.69], [4.37, 11.53, 3.54], [9.79, 0.2, 13.41], [12.98, 12.3, 12.9], [12.59, 10.78, 3.17], [11.34, 9.3, 0.1]], "Te": [[11.14, 9.12, 4.1], [6.29, 1.68, 14.36], [5.23, 5.66, 2.95], [10.3, 12.56, 12.15], [7.41, 13.11, 1.48], [1.82, 5.8, 0.52], [7.58, 5.44, 13.19], [3.22, 2.99, 4.14], [13.55, 6.25, 6.07], [8.21, 3.5, 0.74], [9.55, 10.32, 9.98], [11.44, 3.08, 3.12], [6.56, 2.22, 6.57], [1.06, 0.68, 6.36], [6.1, 0.02, 5.07], [8.26, 3.56, 4.85], [0.16, 4.44, 2.13], [3.73, 3.71, 0.2], [10.38, 5.53, 2.49], [3.49, 1.87, 11.14], [8.02, 7.64, 0.65], [4.49, 13.25, 12.37], [12.72, 2.98, 0.64], [14.25, 9.82, 10.62], [4.85, 5.46, 12.81], [13.55, 12.96, 10.63], [0.08, 8.69, 13.16], [13.2, 0.06, 14.34], [5.52, 8.1, 1.66], [7.05, 5.99, 4.99], [4.74, 1.1, 2.9], [12.66, 7.04, 2.96], [9.26, 10.05, 13.66]]}}, "density": {"method": "The volume that VASP's r²SCAN+rVV10 gave after the learned potential's quench.", "known_error": "It was about 4% under the measured density in 32 chalcogenide glasses and films.", "g_per_cm3": 3.85}, "thermal_conductivity": {"method": "Calculated by the harmonic theory of Allen and Feldman, in r²SCAN+rVV10 without spin, by our plane-wave PAW DFT code. That relaxed the cell's atoms again at its volume, to 0.003 eV/Å, and found its force constants by perturbation theory, at 300 eV and Γ. They were interpolated to 4×4×4 wavevectors, with the long-ranged forces of the Born charges. A mode's diffusivity sums its couplings to the others by the heat flux, and we gave that sum's delta function a Gaussian's standard deviation of 0.47 meV, which is four spacings of the lower half of the modes. The modes have Bose–Einstein statistics, and the structure is frozen at every temperature. Anharmonicity, the long free paths of sound waves, any electrons' heat and a film's interfaces are left out.", "known_error": "It usually reads low, and it failed its check on changes. For about 35 chalcogenide glasses and films at room temperature, it gave a median of about 0.75 of the measured value, and 0.6 to 1.15 for eight in ten. Most bulk selenides read about 0.7, as did Ge₂Sb₂Te₅, the best-measured film, while one laboratory's films and two Te-rich glasses mostly read high. It followed the changes among bulk Ge–Ga–Se glasses, but among like tellurides it did worse than assuming none. Other temperatures are unchecked, and many such glasses soften or crystallise below 600 K.", "at_300_k_w_per_m_k": 0.145, "along_x_y_and_z_at_300_k_w_per_m_k": [0.156, 0.153, 0.126], "by_temperature_w_per_m_k": {"100 K": 0.127, "150 K": 0.137, "200 K": 0.141, "250 K": 0.144, "300 K": 0.145, "400 K": 0.147, "500 K": 0.147, "600 K": 0.148}}, "dielectric_response": {"method": "Perturbation theory in r²SCAN+rVV10 by our DFT code, on one shifted k-point, with the ions' part from the harmonic modes at Γ. One soft mode can dominate that part in a cell.", "known_error": "These weren't checked against measurements, and defect levels in a quenched cell's gap can inflate them. In 99 chalcogenide cells the electronic constant was a median 6% above that of a method in VASP, and the static one 9%.", "electronic_dielectric_constant": 7.87, "static_dielectric_constant": 18.2, "mean_born_charges_e": {"Ge": 2.66, "S": -1.35, "Te": 0.68}}, "run_times": ["r²SCAN+rVV10 relaxation, perturbation theory with a field and Allen–Feldman sums in our DFT code (100 atoms): 798 s on 16 vCPUs (AMD EPYC)."]}